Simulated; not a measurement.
{"material": "amorphous Sn₀.₈Zr₀.₂O₂ on 4H-SiC", "family": "amorphous insulators on GaN and silicon carbide", "design": {"channel": "4H-SiC", "host": "Sn", "guest": "Zr", "share": 0.2, "nitrogen": 0}, "what": "one periodic stack of amorphous Sn₀.₈Zr₀.₂O₂ and 4H-SiC(0001), with two interfaces", "formula": "Sn28Zr7C120H24O82Si120", "method": "Quenched from the melt with the learned potential PET-MAD, and partly relaxed in r²SCAN with the channel's inner planes held. The barriers use this stack's line-up, HSE06 edges for the channel, and dielectric-dependent PBE0 edges for the vibrating glass. The channel is two mirrored halves, whose backs are capped with hydrogen and face each other across a gap.", "check_against_measurements": {"summary": "Barriers for holes were compared with 18 photoemission values from three groups, mostly of simple oxides on GaN. A change of insulator within one group's values was 0.63 eV off, against 1.03 eV for predicting no change, but among the metal oxides alone it was hardly better than predicting no change. Barriers for electrons failed the same check (1.6 eV off, no better than no change), and oxynitrides, the interface's own dipole and the other properties are unchecked.", "properties": {"barrier for holes": {"bar": "missed, with an error in a change of 0.63 eV, where 0.5 was allowed and predicting no change gives 1.03", "least_change_taken_as_resolved": "0.65 eV"}}, "failed": {"barrier for electrons": "an error in a change of 1.63 eV, against a bar of 0.50 and 1.60 for predicting no change"}}, "known_limit": "Against 12 measured cases on GaN and SiC, ten of this method's conduction edges were within about 0.8 eV, as often high as low. MgO's was about 3 eV too low, and that of an oxide of Al and Ti 1.5 eV too high. So a change in the barrier for electrons between insulators was no better than predicting none.", "caveats": ["By our own rule, a cell is partly crystallised if its cations' strongest Bragg peak is over half a perfect crystal's. Glassy ones have 0.15 to 0.4 of it, and some lie between.", "The hybrid's gaps of these glasses can miss those of real films by about 2 eV either way. Silica's is 9.9 eV against a measured 8.9 (Afanas'ev and Stesmans, 2000), and MgO's barriers on GaN are 2.3 eV for holes and 0.1 for electrons, against a measured 1.2 and 2.8 (Supardan and colleagues, 2019)."], "quench_ps": 13.8, "partly_crystallised": false, "strongest_bragg_peak_of_the_cations": 0.283, "barriers_ev": {"electrons": -1.761, "holes": 2.113}, "r2scan_gap_at_one_k_point_ev": 0.694, "largest_force_left_ev_angstrom": 0.105, "structure_from_learned_potential": {"lattice_angstrom": [[9.228, 5.328, 0.0], [-9.228, 5.328, 0.0], [0.0, 0.0, 45.483]], "sites_fractional": [["Si", 0.9996, 0.5027, 0.6016], ["Si", 0.1665, 0.8349, 0.6037], ["Si", 0.9994, 0.0033, 0.6041], ["Si", 0.1634, 0.3332, 0.6023], ["Si", 0.3317, 0.668, 0.6012], ["Si", 0.3303, 0.1702, 0.6016], ["Si", 0.5012, 0.5037, 0.6029], ["Si", 0.666, 0.8372, 0.6029], ["Si", 0.4997, 0.0043, 0.6032], ["Si", 0.6643, 0.3384, 0.6029], ["Si", 0.8314, 0.6684, 0.6035], ["Si", 0.8322, 0.1661, 0.6047], ["C", 0.1667, 0.6697, 0.5881], ["C", 0.3329, 0.0028, 0.5891], ["C", 0.1643, 0.1684, 0.5884], ["C", 0.3323, 0.5001, 0.5888], ["C", 0.4988, 0.8368, 0.5889], ["C", 0.4987, 0.3366, 0.5884], ["C", 0.6658, 0.6701, 0.5888], ["C", 0.8325, 0.0018, 0.5892], ["C", 0.6676, 0.1708, 0.59], ["C", 0.8315, 0.5017, 0.5888], ["C", 0.9998, 0.8357, 0.59], ["C", 0.997, 0.3327, 0.5889], ["Si", 0.1667, 0.6675, 0.5471], ["Si", 0.3332, 0.0001, 0.5475], ["Si", 0.1659, 0.1668, 0.5472], ["Si", 0.3331, 0.4996, 0.5473], ["Si", 0.4999, 0.8342, 0.5474], ["Si", 0.4999, 0.3341, 0.5472], ["Si", 0.6667, 0.6675, 0.5475], ["Si", 0.8333, 0.0003, 0.5477], ["Si", 0.6673, 0.1676, 0.5479], ["Si", 0.8326, 0.5001, 0.5474], ["Si", 0.9999, 0.8338, 0.5481], ["Si", 0.9989, 0.3325, 0.5475], ["C", 0.1667, 0.5, 0.5334], ["C", 0.3333, 0.8333, 0.5334], ["C", 0.1667, 1.0, 0.5334], ["C", 0.3333, 0.3333, 0.5334], ["C", 0.5, 0.6667, 0.5334], ["C", 0.5, 0.1667, 0.5334], ["C", 0.6667, 0.5, 0.5334], ["C", 0.8333, 0.8333, 0.5334], ["C", 0.6667, 1.0, 0.5334], ["C", 0.8333, 0.3333, 0.5334], ["C", 0.0, 0.6667, 0.5334], ["C", 0.0, 0.1667, 0.5334], ["Si", 0.1667, 0.5, 0.4918], ["Si", 0.3333, 0.8333, 0.4918], ["Si", 0.1667, 1.0, 0.4918], ["Si", 0.3333, 0.3333, 0.4918], ["Si", 0.5, 0.6667, 0.4918], ["Si", 0.5, 0.1667, 0.4918], ["Si", 0.6667, 0.5, 0.4918], ["Si", 0.8333, 0.8333, 0.4918], ["Si", 0.6667, 1.0, 0.4918], ["Si", 0.8333, 0.3333, 0.4918], ["Si", 0.0, 0.6667, 0.4918], ["Si", 0.0, 0.1667, 0.4918], ["C", 0.1667, 0.6667, 0.4779], ["C", 0.3333, 0.0, 0.4779], ["C", 0.1667, 0.1667, 0.4779], ["C", 0.3333, 0.5, 0.4779], ["C", 0.5, 0.8333, 0.4779], ["C", 0.5, 0.3333, 0.4779], ["C", 0.6667, 0.6667, 0.4779], ["C", 0.8333, 0.0, 0.4779], ["C", 0.6667, 0.1667, 0.4779], ["C", 0.8333, 0.5, 0.4779], ["C", 0.0, 0.8333, 0.4779], ["C", 0.0, 0.3333, 0.4779], ["Si", 0.1667, 0.6667, 0.4364], ["Si", 0.3333, 0.0, 0.4364], ["Si", 0.1667, 0.1667, 0.4364], ["Si", 0.3333, 0.5, 0.4364], ["Si", 0.5, 0.8333, 0.4364], ["Si", 0.5, 0.3333, 0.4364], ["Si", 0.6667, 0.6667, 0.4364], ["Si", 0.8333, 0.0, 0.4364], ["Si", 0.6667, 0.1667, 0.4364], ["Si", 0.8333, 0.5, 0.4364], ["Si", 0.0, 0.8333, 0.4364], ["Si", 0.0, 0.3333, 0.4364], ["C", 1.0, 0.5, 0.4227], ["C", 0.1667, 0.8333, 0.4227], ["C", 0.0, 0.0, 0.4227], ["C", 0.1667, 0.3333, 0.4227], ["C", 0.3333, 0.6667, 0.4227], ["C", 0.3333, 0.1667, 0.4227], ["C", 0.5, 0.5, 0.4227], ["C", 0.6667, 0.8333, 0.4227], ["C", 0.5, 1.0, 0.4227], ["C", 0.6667, 0.3333, 0.4227], ["C", 0.8333, 0.6667, 0.4227], ["C", 0.8333, 0.1667, 0.4227], ["Si", 1.0, 0.5, 0.3811], ["Si", 0.1667, 0.8333, 0.3811], ["Si", 0.0, 0.0, 0.3811], ["Si", 0.1667, 0.3333, 0.3811], ["Si", 0.3333, 0.6667, 0.3811], ["Si", 0.3333, 0.1667, 0.3811], ["Si", 0.5, 0.5, 0.3811], ["Si", 0.6667, 0.8333, 0.3811], ["Si", 0.5, 1.0, 0.3811], ["Si", 0.6667, 0.3333, 0.3811], ["Si", 0.8333, 0.6667, 0.3811], ["Si", 0.8333, 0.1667, 0.3811], ["C", 0.1667, 0.6667, 0.3672], ["C", 0.3333, 0.0, 0.3672], ["C", 0.1667, 0.1667, 0.3672], ["C", 0.3333, 0.5, 0.3672], ["C", 0.5, 0.8333, 0.3672], ["C", 0.5, 0.3333, 0.3672], ["C", 0.6667, 0.6667, 0.3672], ["C", 0.8333, 0.0, 0.3672], ["C", 0.6667, 0.1667, 0.3672], ["C", 0.8333, 0.5, 0.3672], ["C", 0.0, 0.8333, 0.3672], ["C", 0.0, 0.3333, 0.3672], ["H", 0.1667, 0.6667, 0.3437], ["H", 0.3333, 0.0, 0.3437], ["H", 0.1667, 0.1667, 0.3437], ["H", 0.3333, 0.5, 0.3437], ["H", 0.5, 0.8333, 0.3437], ["H", 0.5, 0.3333, 0.3437], ["H", 0.6667, 0.6667, 0.3437], ["H", 0.8333, 0.0, 0.3437], ["H", 0.6667, 0.1667, 0.3437], ["H", 0.8333, 0.5, 0.3437], ["H", 0.0, 0.8333, 0.3437], ["H", 0.0, 0.3333, 0.3437], ["Si", 0.0007, 0.5014, 0.0004], ["Si", 0.1661, 0.8311, 0.0018], ["Si", 0.001, 0.0023, 0.0004], ["Si", 0.165, 0.3329, 0.9991], ["Si", 0.3371, 0.6733, 0.9966], ["Si", 0.3331, 0.1651, 0.0016], ["Si", 0.4989, 0.4977, 0.9987], ["Si", 0.6706, 0.8364, 0.9981], ["Si", 0.498, 0.9991, 0.9997], ["Si", 0.6663, 0.3326, 0.0006], ["Si", 0.8308, 0.6655, 0.0001], ["Si", 0.8312, 0.1702, 0.9981], ["C", 0.1694, 0.6668, 0.0139], ["C", 0.3317, 0.9975, 0.015], ["C", 0.1659, 0.1675, 0.0144], ["C", 0.3334, 0.5026, 0.0118], ["C", 0.5033, 0.8342, 0.0128], ["C", 0.5003, 0.3338, 0.0142], ["C", 0.6655, 0.6673, 0.013], ["C", 0.8343, 0.0032, 0.0127], ["C", 0.6651, 0.1663, 0.0138], ["C", 0.8328, 0.5009, 0.0142], ["C", 0.9982, 0.8329, 0.0139], ["C", 0.9988, 0.3334, 0.0135], ["Si", 0.1679, 0.6666, 0.0551], ["Si", 0.3333, 0.9994, 0.0557], ["Si", 0.1662, 0.1669, 0.0554], ["Si", 0.3334, 0.501, 0.0541], ["Si", 0.5006, 0.8331, 0.0545], ["Si", 0.5002, 0.3337, 0.0553], ["Si", 0.6662, 0.6668, 0.0547], ["Si", 0.8332, 0.0008, 0.0547], ["Si", 0.6665, 0.1665, 0.055], ["Si", 0.8332, 0.5002, 0.0554], ["Si", 0.9995, 0.8332, 0.0554], ["Si", 0.9996, 0.333, 0.0549], ["C", 0.1667, 0.5, 0.0691], ["C", 0.3333, 0.8333, 0.0691], ["C", 0.1667, 1.0, 0.0691], ["C", 0.3333, 0.3333, 0.0691], ["C", 0.5, 0.6667, 0.0691], ["C", 0.5, 0.1667, 0.0691], ["C", 0.6667, 0.5, 0.0691], ["C", 0.8333, 0.8333, 0.0691], ["C", 0.6667, 1.0, 0.0691], ["C", 0.8333, 0.3333, 0.0691], ["C", 0.0, 0.6667, 0.0691], ["C", 0.0, 0.1667, 0.0691], ["Si", 0.1667, 0.5, 0.1107], ["Si", 0.3333, 0.8333, 0.1107], ["Si", 0.1667, 1.0, 0.1107], ["Si", 0.3333, 0.3333, 0.1107], ["Si", 0.5, 0.6667, 0.1107], ["Si", 0.5, 0.1667, 0.1107], ["Si", 0.6667, 0.5, 0.1107], ["Si", 0.8333, 0.8333, 0.1107], ["Si", 0.6667, 1.0, 0.1107], ["Si", 0.8333, 0.3333, 0.1107], ["Si", 0.0, 0.6667, 0.1107], ["Si", 0.0, 0.1667, 0.1107], ["C", 0.1667, 0.6667, 0.1246], ["C", 0.3333, 0.0, 0.1246], ["C", 0.1667, 0.1667, 0.1246], ["C", 0.3333, 0.5, 0.1246], ["C", 0.5, 0.8333, 0.1246], ["C", 0.5, 0.3333, 0.1246], ["C", 0.6667, 0.6667, 0.1246], ["C", 0.8333, 0.0, 0.1246], ["C", 0.6667, 0.1667, 0.1246], ["C", 0.8333, 0.5, 0.1246], ["C", 0.0, 0.8333, 0.1246], ["C", 0.0, 0.3333, 0.1246], ["Si", 0.1667, 0.6667, 0.1661], ["Si", 0.3333, 0.0, 0.1661], ["Si", 0.1667, 0.1667, 0.1661], ["Si", 0.3333, 0.5, 0.1661], ["Si", 0.5, 0.8333, 0.1661], ["Si", 0.5, 0.3333, 0.1661], ["Si", 0.6667, 0.6667, 0.1661], ["Si", 0.8333, 0.0, 0.1661], ["Si", 0.6667, 0.1667, 0.1661], ["Si", 0.8333, 0.5, 0.1661], ["Si", 0.0, 0.8333, 0.1661], ["Si", 0.0, 0.3333, 0.1661], ["C", 1.0, 0.5, 0.1798], ["C", 0.1667, 0.8333, 0.1798], ["C", 0.0, 0.0, 0.1798], ["C", 0.1667, 0.3333, 0.1798], ["C", 0.3333, 0.6667, 0.1798], ["C", 0.3333, 0.1667, 0.1798], ["C", 0.5, 0.5, 0.1798], ["C", 0.6667, 0.8333, 0.1798], ["C", 0.5, 1.0, 0.1798], ["C", 0.6667, 0.3333, 0.1798], ["C", 0.8333, 0.6667, 0.1798], ["C", 0.8333, 0.1667, 0.1798], ["Si", 1.0, 0.5, 0.2214], ["Si", 0.1667, 0.8333, 0.2214], ["Si", 0.0, 0.0, 0.2214], ["Si", 0.1667, 0.3333, 0.2214], ["Si", 0.3333, 0.6667, 0.2214], ["Si", 0.3333, 0.1667, 0.2214], ["Si", 0.5, 0.5, 0.2214], ["Si", 0.6667, 0.8333, 0.2214], ["Si", 0.5, 1.0, 0.2214], ["Si", 0.6667, 0.3333, 0.2214], ["Si", 0.8333, 0.6667, 0.2214], ["Si", 0.8333, 0.1667, 0.2214], ["C", 0.1667, 0.6667, 0.2353], ["C", 0.3333, 0.0, 0.2353], ["C", 0.1667, 0.1667, 0.2353], ["C", 0.3333, 0.5, 0.2353], ["C", 0.5, 0.8333, 0.2353], ["C", 0.5, 0.3333, 0.2353], ["C", 0.6667, 0.6667, 0.2353], ["C", 0.8333, 0.0, 0.2353], ["C", 0.6667, 0.1667, 0.2353], ["C", 0.8333, 0.5, 0.2353], ["C", 0.0, 0.8333, 0.2353], ["C", 0.0, 0.3333, 0.2353], ["H", 0.1667, 0.6667, 0.2588], ["H", 0.3333, 0.0, 0.2588], ["H", 0.1667, 0.1667, 0.2588], ["H", 0.3333, 0.5, 0.2588], ["H", 0.5, 0.8333, 0.2588], ["H", 0.5, 0.3333, 0.2588], ["H", 0.6667, 0.6667, 0.2588], ["H", 0.8333, 0.0, 0.2588], ["H", 0.6667, 0.1667, 0.2588], ["H", 0.8333, 0.5, 0.2588], ["H", 0.0, 0.8333, 0.2588], ["H", 0.0, 0.3333, 0.2588], ["O", 0.228, 0.1768, 0.9156], ["Sn", 0.9393, 0.9992, 0.7838], ["Sn", 0.3749, 0.1679, 0.8847], ["O", 0.7139, 0.5169, 0.8376], ["Sn", 0.7111, 0.5185, 0.67], ["O", 0.5091, 0.0209, 0.6394], ["O", 0.006, 0.6253, 0.7497], ["O", 0.3177, 0.9739, 0.9141], ["O", 0.5542, 0.383, 0.7014], ["O", 0.4571, 0.765, 0.8951], ["O", 0.2725, 0.8824, 0.8054], ["Sn", 0.0074, 0.1597, 0.6684], ["O", 0.3374, 0.4176, 0.7417], ["O", 0.7381, 0.9414, 0.8632], ["Zr", 0.8558, 0.85, 0.718], ["Sn", 0.6254, 0.0432, 0.8722], ["Sn", 0.076, 0.4896, 0.882], ["O", 0.3421, 0.0139, 0.6931], ["O", 0.153, 0.3332, 0.6388], ["Zr", 0.5592, 0.8917, 0.7556], ["O", 0.7548, 0.3655, 0.7412], ["O", 0.6019, 0.4818, 0.7805], ["O", 0.8235, 0.1807, 0.9626], ["O", 0.9362, 0.0531, 0.9077], ["O", 0.1037, 0.4483, 0.741], ["Sn", 0.5093, 0.6715, 0.6643], ["O", 0.0077, 0.5117, 0.6368], ["O", 0.65, 0.6452, 0.9122], ["O", 0.6161, 0.0333, 0.9157], ["O", 0.9988, 0.3392, 0.6865], ["O", 0.8183, 0.4863, 0.9184], ["O", 0.3827, 0.1908, 0.7453], ["O", 0.848, 0.4032, 0.7987], ["Sn", 0.5027, 0.4285, 0.8246], ["O", 0.0396, 0.3397, 0.851], ["O", 0.6538, 0.8418, 0.6388], ["O", 0.5018, 0.4896, 0.963], ["O", 0.0719, 0.2135, 0.7723], ["O", 0.1702, 0.6524, 0.6944], ["O", 0.625, 0.0348, 0.7229], ["Sn", 0.4661, 0.0457, 0.8128], ["O", 0.9042, 0.8222, 0.8681], ["Zr", 0.6557, 0.0164, 0.6767], ["Sn", 0.6518, 0.8197, 0.8277], ["Sn", 0.5531, 0.5138, 0.7364], ["O", 0.5118, 0.5133, 0.6393], ["O", 0.1627, 0.3283, 0.9638], ["O", 0.3271, 0.7611, 0.7507], ["Zr", 0.1677, 0.6971, 0.7828], ["O", 0.3265, 0.5224, 0.6866], ["O", 0.1584, 0.8241, 0.9652], ["O", 0.885, 0.5406, 0.6881], ["Zr", 0.7482, 0.2534, 0.9282], ["O", 0.3312, 0.6564, 0.6374], ["O", 0.1477, 0.6623, 0.9083], ["Sn", 0.1067, 0.2671, 0.9237], ["O", 0.6838, 0.8435, 0.9618], ["O", 0.9996, 0.8418, 0.6947], ["O", 0.4479, 0.387, 0.8708], ["O", 0.0048, 0.9987, 0.9637], ["Sn", 0.9902, 0.0342, 0.8642], ["O", 0.955, 0.5447, 0.8563], ["Sn", 0.1535, 0.5043, 0.6622], ["Sn", 0.9994, 0.6482, 0.9368], ["O", 0.8321, 0.0015, 0.6917], ["O", 0.1784, 0.5419, 0.8028], ["O", 0.9833, 0.1073, 0.8229], ["O", 0.5336, 0.069, 0.7706], ["O", 0.6305, 0.1959, 0.6864], ["O", 0.0072, 0.0178, 0.6394], ["O", 0.8245, 0.6621, 0.6387], ["Sn", 0.9526, 0.4619, 0.7185], ["O", 0.8302, 0.1511, 0.641], ["O", 0.0395, 0.9747, 0.7488], ["O", 0.6676, 0.6689, 0.6899], ["O", 0.6722, 0.3366, 0.9646], ["O", 0.0005, 0.8309, 0.9214], ["O", 0.9695, 0.3371, 0.9141], ["Sn", 0.186, 0.0028, 0.9409], ["O", 0.3443, 0.6936, 0.9609], ["O", 0.1488, 0.1704, 0.6977], ["O", 0.9764, 0.7013, 0.7993], ["O", 0.18, 0.8369, 0.6391], ["Sn", 0.4137, 0.8579, 0.9303], ["O", 0.3092, 0.344, 0.8094], ["Sn", 0.6317, 0.4666, 0.9351], ["O", 0.6437, 0.3431, 0.6393], ["Sn", 0.3009, 0.5847, 0.7274], ["O", 0.537, 0.2578, 0.8238], ["O", 0.5176, 0.6245, 0.8438], ["O", 0.2439, 0.4526, 0.8983], ["Sn", 0.1245, 0.3382, 0.8109], ["O", 0.7516, 0.2561, 0.88], ["Sn", 0.1656, 0.8311, 0.6819], ["Zr", 0.7629, 0.3432, 0.8372], ["O", 0.3242, 0.1776, 0.6375], ["O", 0.1966, 0.0921, 0.8593], ["O", 0.4894, 0.999, 0.9645], ["Sn", 0.8271, 0.8512, 0.9327], ["O", 0.7705, 0.9285, 0.7567], ["O", 0.6718, 0.1125, 0.8288], ["O", 0.4979, 0.8242, 0.6865], ["O", 0.999, 0.5069, 0.9651], ["Sn", 0.9091, 0.6938, 0.8395], ["Sn", 0.8157, 0.5368, 0.7723], ["Sn", 0.4594, 0.5782, 0.8877], ["O", 0.3294, 0.1564, 0.9667], ["Sn", 0.463, 0.164, 0.6626], ["O", 0.5454, 0.2731, 0.9138], ["Sn", 0.2027, 0.1984, 0.7391], ["Zr", 0.5576, 0.1863, 0.7314], ["O", 0.7704, 0.6545, 0.741], ["O", 0.5178, 0.6867, 0.7384], ["O", 0.5321, 0.8547, 0.8012], ["O", 0.8183, 0.817, 0.8097], ["O", 0.8265, 0.6632, 0.9632], ["O", 0.4376, 0.0363, 0.8607]]}, "structure_after_r2scan": {"lattice_angstrom": [[9.228, 5.328, 0.0], [-9.228, 5.328, 0.0], [0.0, 0.0, 45.483]], "sites_fractional": [["Si", 0.0002, 0.5012, 0.6017], ["Si", 0.167, 0.8333, 0.6033], ["Si", 0.0001, 0.0015, 0.6039], ["Si", 0.1642, 0.3316, 0.602], ["Si", 0.3326, 0.6665, 0.6011], ["Si", 0.3306, 0.1683, 0.6016], ["Si", 0.5021, 0.5018, 0.6027], ["Si", 0.6669, 0.8358, 0.6027], ["Si", 0.5002, 0.0016, 0.6026], ["Si", 0.665, 0.3365, 0.6027], ["Si", 0.8326, 0.6668, 0.6034], ["Si", 0.8329, 0.1643, 0.6045], ["C", 0.1672, 0.668, 0.5882], ["C", 0.3333, 0.0011, 0.5891], ["C", 0.1649, 0.167, 0.5885], ["C", 0.3331, 0.4988, 0.5889], ["C", 0.4994, 0.8349, 0.5889], ["C", 0.4992, 0.3348, 0.5885], ["C", 0.6668, 0.6688, 0.5889], ["C", 0.8333, 0.0004, 0.5892], ["C", 0.668, 0.1691, 0.5901], ["C", 0.8323, 0.5002, 0.589], ["C", 0.0002, 0.8341, 0.59], ["C", 0.9977, 0.3316, 0.589], ["Si", 0.1668, 0.6672, 0.547], ["Si", 0.3332, 0.9998, 0.5474], ["Si", 0.1661, 0.1666, 0.5471], ["Si", 0.3333, 0.4993, 0.5472], ["Si", 0.4998, 0.8338, 0.5472], ["Si", 0.4999, 0.3338, 0.5471], ["Si", 0.6669, 0.6673, 0.5474], ["Si", 0.8334, 1.0, 0.5476], ["Si", 0.6675, 0.1674, 0.5477], ["Si", 0.8328, 0.4997, 0.5474], ["Si", 0.9998, 0.8335, 0.5479], ["Si", 0.9989, 0.3322, 0.5474], ["C", 0.1667, 0.5, 0.5334], ["C", 0.3333, 0.8333, 0.5334], ["C", 0.1667, 1.0, 0.5334], ["C", 0.3333, 0.3333, 0.5334], ["C", 0.5, 0.6667, 0.5334], ["C", 0.5, 0.1667, 0.5334], ["C", 0.6667, 0.5, 0.5334], ["C", 0.8333, 0.8333, 0.5334], ["C", 0.6667, 1.0, 0.5334], ["C", 0.8333, 0.3333, 0.5334], ["C", 0.0, 0.6667, 0.5334], ["C", 0.0, 0.1667, 0.5334], ["Si", 0.1667, 0.5, 0.4918], ["Si", 0.3333, 0.8333, 0.4918], ["Si", 0.1667, 1.0, 0.4918], ["Si", 0.3333, 0.3333, 0.4918], ["Si", 0.5, 0.6667, 0.4918], ["Si", 0.5, 0.1667, 0.4918], ["Si", 0.6667, 0.5, 0.4918], ["Si", 0.8333, 0.8333, 0.4918], ["Si", 0.6667, 1.0, 0.4918], ["Si", 0.8333, 0.3333, 0.4918], ["Si", 0.0, 0.6667, 0.4918], ["Si", 0.0, 0.1667, 0.4918], ["C", 0.1667, 0.6667, 0.4779], ["C", 0.3333, 0.0, 0.4779], ["C", 0.1667, 0.1667, 0.4779], ["C", 0.3333, 0.5, 0.4779], ["C", 0.5, 0.8333, 0.4779], ["C", 0.5, 0.3333, 0.4779], ["C", 0.6667, 0.6667, 0.4779], ["C", 0.8333, 0.0, 0.4779], ["C", 0.6667, 0.1667, 0.4779], ["C", 0.8333, 0.5, 0.4779], ["C", 0.0, 0.8333, 0.4779], ["C", 0.0, 0.3333, 0.4779], ["Si", 0.1667, 0.6667, 0.4364], ["Si", 0.3333, 0.0, 0.4364], ["Si", 0.1667, 0.1667, 0.4364], ["Si", 0.3333, 0.5, 0.4364], ["Si", 0.5, 0.8333, 0.4364], ["Si", 0.5, 0.3333, 0.4364], ["Si", 0.6667, 0.6667, 0.4364], ["Si", 0.8333, 0.0, 0.4364], ["Si", 0.6667, 0.1667, 0.4364], ["Si", 0.8333, 0.5, 0.4364], ["Si", 0.0, 0.8333, 0.4364], ["Si", 0.0, 0.3333, 0.4364], ["C", 1.0, 0.5, 0.4227], ["C", 0.1667, 0.8333, 0.4227], ["C", 0.0, 0.0, 0.4227], ["C", 0.1667, 0.3333, 0.4227], ["C", 0.3333, 0.6667, 0.4227], ["C", 0.3333, 0.1667, 0.4227], ["C", 0.5, 0.5, 0.4227], ["C", 0.6667, 0.8333, 0.4227], ["C", 0.5, 1.0, 0.4227], ["C", 0.6667, 0.3333, 0.4227], ["C", 0.8333, 0.6667, 0.4227], ["C", 0.8333, 0.1667, 0.4227], ["Si", 1.0, 0.5, 0.3811], ["Si", 0.1667, 0.8333, 0.3811], ["Si", 0.0, 0.0, 0.3811], ["Si", 0.1667, 0.3333, 0.3811], ["Si", 0.3333, 0.6667, 0.3811], ["Si", 0.3333, 0.1667, 0.3811], ["Si", 0.5, 0.5, 0.3811], ["Si", 0.6667, 0.8333, 0.3811], ["Si", 0.5, 1.0, 0.3811], ["Si", 0.6667, 0.3333, 0.3811], ["Si", 0.8333, 0.6667, 0.3811], ["Si", 0.8333, 0.1667, 0.3811], ["C", 0.1667, 0.6667, 0.3672], ["C", 0.3333, 0.0, 0.3672], ["C", 0.1667, 0.1667, 0.3672], ["C", 0.3333, 0.5, 0.3672], ["C", 0.5, 0.8333, 0.3672], ["C", 0.5, 0.3333, 0.3672], ["C", 0.6667, 0.6667, 0.3672], ["C", 0.8333, 0.0, 0.3672], ["C", 0.6667, 0.1667, 0.3672], ["C", 0.8333, 0.5, 0.3672], ["C", 0.0, 0.8333, 0.3672], ["C", 0.0, 0.3333, 0.3672], ["H", 0.1667, 0.6667, 0.3437], ["H", 0.3333, 0.0, 0.3437], ["H", 0.1667, 0.1667, 0.3437], ["H", 0.3333, 0.5, 0.3437], ["H", 0.5, 0.8333, 0.3437], ["H", 0.5, 0.3333, 0.3437], ["H", 0.6667, 0.6667, 0.3437], ["H", 0.8333, 0.0, 0.3437], ["H", 0.6667, 0.1667, 0.3437], ["H", 0.8333, 0.5, 0.3437], ["H", 0.0, 0.8333, 0.3437], ["H", 0.0, 0.3333, 0.3437], ["Si", 0.001, 0.4993, 0.0006], ["Si", 0.1661, 0.8287, 0.0021], ["Si", 0.0012, 0.0005, 0.0007], ["Si", 0.1656, 0.3312, 0.9994], ["Si", 0.3369, 0.6708, 0.9971], ["Si", 0.3332, 0.1634, 0.0016], ["Si", 0.4989, 0.4954, 0.9987], ["Si", 0.6697, 0.834, 0.9983], ["Si", 0.4986, 0.9977, 0.9999], ["Si", 0.6667, 0.3304, 0.0011], ["Si", 0.8308, 0.6639, 0.0006], ["Si", 0.832, 0.168, 0.9986], ["C", 0.169, 0.6648, 0.0139], ["C", 0.332, 0.996, 0.0147], ["C", 0.1664, 0.1659, 0.0142], ["C", 0.3338, 0.5007, 0.0116], ["C", 0.503, 0.8327, 0.0128], ["C", 0.5004, 0.3318, 0.014], ["C", 0.6652, 0.6654, 0.0129], ["C", 0.8342, 0.0009, 0.0126], ["C", 0.6658, 0.1645, 0.0138], ["C", 0.8332, 0.4995, 0.0141], ["C", 0.9985, 0.8314, 0.0138], ["C", 0.9995, 0.3318, 0.0134], ["Si", 0.1678, 0.6662, 0.0553], ["Si", 0.3332, 0.9991, 0.0557], ["Si", 0.1662, 0.1665, 0.0555], ["Si", 0.3335, 0.5006, 0.0543], ["Si", 0.5007, 0.8328, 0.0547], ["Si", 0.5001, 0.3332, 0.0554], ["Si", 0.6659, 0.6664, 0.0549], ["Si", 0.8332, 0.0004, 0.0549], ["Si", 0.6665, 0.1661, 0.0552], ["Si", 0.8332, 0.5, 0.0555], ["Si", 0.9995, 0.8329, 0.0556], ["Si", 0.9997, 0.3328, 0.055], ["C", 0.1667, 0.5, 0.0691], ["C", 0.3333, 0.8333, 0.0691], ["C", 0.1667, 1.0, 0.0691], ["C", 0.3333, 0.3333, 0.0691], ["C", 0.5, 0.6667, 0.0691], ["C", 0.5, 0.1667, 0.0691], ["C", 0.6667, 0.5, 0.0691], ["C", 0.8333, 0.8333, 0.0691], ["C", 0.6667, 1.0, 0.0691], ["C", 0.8333, 0.3333, 0.0691], ["C", 0.0, 0.6667, 0.0691], ["C", 0.0, 0.1667, 0.0691], ["Si", 0.1667, 0.5, 0.1107], ["Si", 0.3333, 0.8333, 0.1107], ["Si", 0.1667, 1.0, 0.1107], ["Si", 0.3333, 0.3333, 0.1107], ["Si", 0.5, 0.6667, 0.1107], ["Si", 0.5, 0.1667, 0.1107], ["Si", 0.6667, 0.5, 0.1107], ["Si", 0.8333, 0.8333, 0.1107], ["Si", 0.6667, 1.0, 0.1107], ["Si", 0.8333, 0.3333, 0.1107], ["Si", 0.0, 0.6667, 0.1107], ["Si", 0.0, 0.1667, 0.1107], ["C", 0.1667, 0.6667, 0.1246], ["C", 0.3333, 0.0, 0.1246], ["C", 0.1667, 0.1667, 0.1246], ["C", 0.3333, 0.5, 0.1246], ["C", 0.5, 0.8333, 0.1246], ["C", 0.5, 0.3333, 0.1246], ["C", 0.6667, 0.6667, 0.1246], ["C", 0.8333, 0.0, 0.1246], ["C", 0.6667, 0.1667, 0.1246], ["C", 0.8333, 0.5, 0.1246], ["C", 0.0, 0.8333, 0.1246], ["C", 0.0, 0.3333, 0.1246], ["Si", 0.1667, 0.6667, 0.1661], ["Si", 0.3333, 0.0, 0.1661], ["Si", 0.1667, 0.1667, 0.1661], ["Si", 0.3333, 0.5, 0.1661], ["Si", 0.5, 0.8333, 0.1661], ["Si", 0.5, 0.3333, 0.1661], ["Si", 0.6667, 0.6667, 0.1661], ["Si", 0.8333, 0.0, 0.1661], ["Si", 0.6667, 0.1667, 0.1661], ["Si", 0.8333, 0.5, 0.1661], ["Si", 0.0, 0.8333, 0.1661], ["Si", 0.0, 0.3333, 0.1661], ["C", 1.0, 0.5, 0.1798], ["C", 0.1667, 0.8333, 0.1798], ["C", 0.0, 0.0, 0.1798], ["C", 0.1667, 0.3333, 0.1798], ["C", 0.3333, 0.6667, 0.1798], ["C", 0.3333, 0.1667, 0.1798], ["C", 0.5, 0.5, 0.1798], ["C", 0.6667, 0.8333, 0.1798], ["C", 0.5, 1.0, 0.1798], ["C", 0.6667, 0.3333, 0.1798], ["C", 0.8333, 0.6667, 0.1798], ["C", 0.8333, 0.1667, 0.1798], ["Si", 1.0, 0.5, 0.2214], ["Si", 0.1667, 0.8333, 0.2214], ["Si", 0.0, 0.0, 0.2214], ["Si", 0.1667, 0.3333, 0.2214], ["Si", 0.3333, 0.6667, 0.2214], ["Si", 0.3333, 0.1667, 0.2214], ["Si", 0.5, 0.5, 0.2214], ["Si", 0.6667, 0.8333, 0.2214], ["Si", 0.5, 1.0, 0.2214], ["Si", 0.6667, 0.3333, 0.2214], ["Si", 0.8333, 0.6667, 0.2214], ["Si", 0.8333, 0.1667, 0.2214], ["C", 0.1667, 0.6667, 0.2353], ["C", 0.3333, 0.0, 0.2353], ["C", 0.1667, 0.1667, 0.2353], ["C", 0.3333, 0.5, 0.2353], ["C", 0.5, 0.8333, 0.2353], ["C", 0.5, 0.3333, 0.2353], ["C", 0.6667, 0.6667, 0.2353], ["C", 0.8333, 0.0, 0.2353], ["C", 0.6667, 0.1667, 0.2353], ["C", 0.8333, 0.5, 0.2353], ["C", 0.0, 0.8333, 0.2353], ["C", 0.0, 0.3333, 0.2353], ["H", 0.1667, 0.6667, 0.2588], ["H", 0.3333, 0.0, 0.2588], ["H", 0.1667, 0.1667, 0.2588], ["H", 0.3333, 0.5, 0.2588], ["H", 0.5, 0.8333, 0.2588], ["H", 0.5, 0.3333, 0.2588], ["H", 0.6667, 0.6667, 0.2588], ["H", 0.8333, 0.0, 0.2588], ["H", 0.6667, 0.1667, 0.2588], ["H", 0.8333, 0.5, 0.2588], ["H", 0.0, 0.8333, 0.2588], ["H", 0.0, 0.3333, 0.2588], ["O", 0.226, 0.167, 0.9148], ["Sn", 0.9423, 0.9917, 0.7839], ["Sn", 0.3789, 0.1565, 0.8853], ["O", 0.7185, 0.5083, 0.838], ["Sn", 0.7121, 0.5146, 0.6695], ["O", 0.5094, 0.0146, 0.6392], ["O", 0.0117, 0.62, 0.7499], ["O", 0.3214, 0.9679, 0.9146], ["O", 0.5613, 0.3823, 0.7026], ["O", 0.4589, 0.7545, 0.8959], ["O", 0.2787, 0.8758, 0.805], ["Sn", 0.0097, 0.1567, 0.6679], ["O", 0.3399, 0.4101, 0.7423], ["O", 0.7396, 0.931, 0.8631], ["Zr", 0.8514, 0.8408, 0.7171], ["Sn", 0.6345, 0.0387, 0.8724], ["Sn", 0.0791, 0.4809, 0.8825], ["O", 0.3422, 0.0085, 0.6923], ["O", 0.1549, 0.3302, 0.6389], ["Zr", 0.5646, 0.8874, 0.7554], ["O", 0.7612, 0.3584, 0.7412], ["O", 0.6059, 0.4735, 0.7813], ["O", 0.826, 0.1758, 0.9627], ["O", 0.9388, 0.0461, 0.9075], ["O", 0.1088, 0.4453, 0.7409], ["Sn", 0.5114, 0.6679, 0.6638], ["O", 0.0088, 0.5084, 0.6371], ["O", 0.6518, 0.6365, 0.9121], ["O", 0.6206, 0.0269, 0.9157], ["O", 0.0016, 0.3366, 0.6864], ["O", 0.8202, 0.4813, 0.9187], ["O", 0.3857, 0.1845, 0.7453], ["O", 0.8541, 0.3965, 0.7987], ["Sn", 0.5066, 0.4182, 0.8254], ["O", 0.0424, 0.3331, 0.8508], ["O", 0.6544, 0.8401, 0.6388], ["O", 0.5032, 0.4861, 0.9628], ["O", 0.0725, 0.2073, 0.773], ["O", 0.1699, 0.648, 0.694], ["O", 0.629, 0.0299, 0.7229], ["Sn", 0.4744, 0.0365, 0.813], ["O", 0.9071, 0.8135, 0.8674], ["Zr", 0.6581, 0.011, 0.6759], ["Sn", 0.6549, 0.8091, 0.8278], ["Sn", 0.5562, 0.5053, 0.7376], ["O", 0.5139, 0.5101, 0.6394], ["O", 0.1654, 0.3261, 0.9638], ["O", 0.3327, 0.7534, 0.7508], ["Zr", 0.1737, 0.6896, 0.7828], ["O", 0.3295, 0.5191, 0.6865], ["O", 0.1581, 0.8194, 0.9651], ["O", 0.8846, 0.539, 0.6888], ["Zr", 0.7504, 0.2474, 0.9293], ["O", 0.3333, 0.6545, 0.6376], ["O", 0.1469, 0.6544, 0.908], ["Sn", 0.1068, 0.2582, 0.9246], ["O", 0.6814, 0.8391, 0.9615], ["O", 0.0031, 0.8407, 0.6956], ["O", 0.4481, 0.3767, 0.8709], ["O", 0.0051, 0.995, 0.9635], ["Sn", 0.9984, 0.0255, 0.8652], ["O", 0.9601, 0.5367, 0.8562], ["Sn", 0.1562, 0.5013, 0.6617], ["Sn", 0.002, 0.6438, 0.937], ["O", 0.8355, 0.9988, 0.6917], ["O", 0.1875, 0.5362, 0.8033], ["O", 0.9922, 0.0959, 0.8238], ["O", 0.5396, 0.0637, 0.7706], ["O", 0.6291, 0.1884, 0.6864], ["O", 0.008, 0.0141, 0.6394], ["O", 0.827, 0.6595, 0.6388], ["Sn", 0.9587, 0.4596, 0.7179], ["O", 0.8309, 0.1481, 0.6411], ["O", 0.0446, 0.9708, 0.7492], ["O", 0.6725, 0.668, 0.6894], ["O", 0.674, 0.3321, 0.9647], ["O", 0.0019, 0.8261, 0.9209], ["O", 0.9718, 0.3289, 0.9141], ["Sn", 0.1883, 0.9975, 0.9413], ["O", 0.3443, 0.6898, 0.9611], ["O", 0.1514, 0.1713, 0.6978], ["O", 0.9814, 0.6934, 0.7995], ["O", 0.1803, 0.8343, 0.6389], ["Sn", 0.4213, 0.8536, 0.9311], ["O", 0.3134, 0.3363, 0.81], ["Sn", 0.634, 0.4606, 0.9359], ["O", 0.6446, 0.3388, 0.6396], ["Sn", 0.3065, 0.5773, 0.7274], ["O", 0.5419, 0.2486, 0.8243], ["O", 0.5203, 0.6152, 0.8441], ["O", 0.2457, 0.4427, 0.8982], ["Sn", 0.1288, 0.331, 0.8112], ["O", 0.7564, 0.251, 0.8803], ["Sn", 0.1652, 0.8262, 0.6812], ["Zr", 0.7696, 0.3365, 0.8372], ["O", 0.3248, 0.1733, 0.6376], ["O", 0.202, 0.0754, 0.8595], ["O", 0.4939, 0.9979, 0.9644], ["Sn", 0.83, 0.842, 0.9349], ["O", 0.7745, 0.922, 0.7564], ["O", 0.6817, 0.109, 0.8289], ["O", 0.5035, 0.8193, 0.6872], ["O", 0.9993, 0.5022, 0.965], ["Sn", 0.9139, 0.6846, 0.8395], ["Sn", 0.8207, 0.5292, 0.7721], ["Sn", 0.462, 0.5695, 0.8882], ["O", 0.3298, 0.1539, 0.9663], ["Sn", 0.464, 0.156, 0.6615], ["O", 0.5477, 0.2675, 0.914], ["Sn", 0.2046, 0.1901, 0.7391], ["Zr", 0.5621, 0.1818, 0.7309], ["O", 0.7729, 0.6474, 0.7416], ["O", 0.5235, 0.6795, 0.739], ["O", 0.5378, 0.8517, 0.8018], ["O", 0.8196, 0.807, 0.809], ["O", 0.8266, 0.6624, 0.963], ["O", 0.4441, 0.0254, 0.8609]]}, "definitions": "The barrier for holes is the channel's valence edge less the insulator's, and that for electrons is the insulator's conduction edge less the channel's. By our own rule, the glass's valence edge passes over one filled level for every 20 anions, which in oxides usually puts it 0.2 to 0.7 eV under the highest, and with nitrogen can put it further. Its conduction edge passes over up to as many empty levels that are spread over fewer than ten atoms.", "run_times": ["r²SCAN and HSE06 on the channel's crystal (8 atoms): 8 s on 16 vCPUs (Intel Xeon).", "melt, quench and vibrations of the glass with PET-MAD, 6 runs (105 atoms): 1,659 to 2,196 s each on 4 vCPUs (AMD EPYC).", "r²SCAN relaxation of the glass in the DFT code, 6 runs (105 atoms): 96 to 334 s each on 16 vCPUs (AMD EPYC, Intel Xeon).", "levels of the glass in the DFT code, once with HSE06 and twice with dielectric-dependent PBE0, 6 runs (105 atoms): 301 to 720 s each on 16 vCPUs (AMD EPYC, Intel Xeon).", "melt and quench of the insulator on the channel with PET-MAD, 10 runs (285 atoms): 817 to 1,565 s each on 16 vCPUs (AMD EPYC, Intel Xeon).", "r²SCAN relaxation of the stack in the DFT code, 10 runs (381 atoms): 225 to 1,182 s each on 16 vCPUs (Intel Xeon)."]}